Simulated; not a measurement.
{"reaction": "[Cr(C₃H₄N₂)(H₂O)₅]³⁺ + C₃H₄N₂ ⇌ [Cr(C₃H₄N₂)₂(H₂O)₄]³⁺ + H₂O", "what": "Binding of C₃H₄N₂, to give Cr(III) with 2 × pyrazole, at a net charge of +3", "ligand": {"name": "pyrazole", "as_a_neutral_molecule": "C₃H₄N₂", "SMILES_without_its_movable_protons,_and_with_its_donors_numbered": "c1cc[n-:1][n:2]1"}, "about": "An equilibrium in water at 25 °C and infinite dilution, of the sort that decides what wet etches, cleans and polishes dissolve and keep in solution. A complex here has one central atom, and is given in its lowest form found, with whatever number of bound waters that has. Ions and ligands are crossed to fill series, so many of these species would really precipitate, polymerise or react further, or form too slowly to be seen, and none of that is considered.", "series": ["Binding of C₃H₄N₂, to give M(III) with 2 × pyrazole, at a net charge of +3", "Binding of L, with a charge of 0, to give Cr(III) with 2 × L, at a net charge of +3", "Binding of C₃H₄N₂, to give Cr(III) with n × pyrazole, at a net charge of +3"], "method": {"solvent": "There are two models of the water, both inside a continuum. The fuller one gives each solute 12 explicit outer waters, beyond any that are bound to its centre. The other has no outer waters. The continuum has no hydrogen bonds, and hydrates small or highly charged ions too weakly, so without outer waters a reaction that neutralises charge is often too favourable by many powers of ten.", "structures": "The learned potential OrbMol-v2, with a cheap continuum and corrections from DFT, searched the number of bound waters, the donors, the protons' places, the shape and the conformation. The lowest forms were then relaxed in B3LYP-D4 by PySCF, in C-PCM water with SMD's radii, with def2-SVP on H to F, def2-TZVP on heavier atoms (less the main groups' f functions), and diffuse functions on N, chalcogens and halogens. They were ranked by their free energy in ωB97M-V, the main method, less 8 kJ/mol for each bound water, which is our estimate of its gain from outer waters. The lowest was given outer waters, as were any close second and any likely form with one or two more bound waters, which may last only among outer ones. The lowest of those was then taken, by that method and the potential's vibrations, or by DFT's own where those were in doubt. It's used in every method. The model with no outer waters uses the form from which that cluster was begun, which needn't be its own lowest. Except under its clusters, a species is described below as it is with no outer waters.", "outer_waters": "The learned potential searched about 250 arrangements of the outer waters on that form, and B3LYP-D4 relaxed the whole of the likeliest cluster in which the solute keeps its protons and ligands. Its vibrations are from one-sided differences of DFT's forces, less the potential's estimate of their anharmonic error. A solute X has the chemical potential of X(H₂O)₁₂, less that of (H₂O)₁₂ at a twelfth of the liquid's concentration. One minimum so stands for the liquid's many arrangements. Bound waters may come off as it relaxes, which leaves more than 12 outer ones, and those further ones are subtracted at water's own chemical potential. The solute's conformation isn't searched again among the waters, so it may keep an inner hydrogen bond that they would really open. A free ligand, or an ion with only water's ligands, usually has the mean of two or three independent searches. Any CCSD(T) value with outer waters is ωB97M-V's, plus what CCSD(T) changes in the reaction without them, in which each proton is for this counted as H₃O⁺ less H₂O. There is none if a species has another form among the waters.", "free_energies": "All methods share the terms for nuclear motion: a rigid rotor with B3LYP-D4's unscaled harmonic vibrations, from differences of its forces, with Grimme's free-rotor entropy for modes under about 100 cm⁻¹. Small imaginary wavenumbers, which waters' nearly free turns often give, count as real. The terms include the spin's multiplicity and the symmetry number, which for a complex and its clusters is that of its donors on the nearest ideal polyhedron, halved if it's chiral and its ligand isn't. A linear complex has the whole molecule's, if that is larger. Other forms, conformers and orbital degeneracy aren't counted. Solutes are at 1 mol/L, and water is the pure liquid.", "energies": "Final energies are single points by PySCF, in the def2-TZVPD basis with density fitting, in SMD's continuum of water at 25 °C, with SMD18's radii for Br and I and at least 2 Å for each metal. Elements past Kr have def2's scalar-relativistic core potentials, and there is no other relativity, no spin–orbit coupling and no counterpoise correction. The second continuum is C-PCM, with 1.2 times the van der Waals radii (1.32 Å for H, and at least 2.4 Å for metals) and no surface tensions. The values in a vacuum are on the same structures. There most ions with two or more negative charges don't bind their last electrons, which only the basis holds in. Open shells are unrestricted. Several fillings of the centre's open shell were tried where its levels lie close.", "water": "With outer waters, a water molecule's chemical potential is the step from (H₂O)₁₂ to (H₂O)₁₃, by the means of about 16 searches of each. Without them, it's that of one molecule in the continuum, at 55.34 mol/L.", "properties": "Charges, spins and Wiberg's bond orders are of ωB97M-V's orbitals in SMD, in intrinsic atomic orbitals that are built on the free atoms' Hartree–Fock orbitals. The frontier levels are that calculation's too, where the lowest empty one is often a diffuse state, and the dipole is about the centre of mass.", "tests": "Of 464 species that were searched again with twice the starts, 13 came out over 14 kJ/mol lower with outer waters, which is 2.5 powers of ten in a constant, and 13 as much higher. The largest fall was 25 kJ/mol. Of 925 searches of outer waters on ions that had several, 1 ended over 25 kJ/mol above their middle one, or the lower of two. Such a stray is left out, but wouldn't be noticed in a complex with a ligand, which nearly always has only one. In 189 reactions with no outer waters, ωB97M-V/def2-QZVPPD was 2.9 kJ/mol from the main method on average (4.2% of their free energies' mean size). In 189 reactions with no outer waters, ωB97M-V by Psi4 was 0.9 kJ/mol from the main method on average (1.3% of their free energies' mean size).", "runs": "The runs below include those on rival forms, whose warnings needn't apply to the forms that are used."}, "results": [{"model": "with 12 outer waters", "equation": "[Cr(C₃H₄N₂)(H₂O)₅]³⁺ + C₃H₄N₂ ⇌ [Cr(C₃H₄N₂)₂(H₂O)₄]³⁺ + H₂O", "known_error": "Against 553 binding constants that were measured, or follow from measured constants, ωB97M-V's values with 12 outer waters were 2.5 powers of ten off on average (50% of their mean size), with a mean error of +1.8. The other methods' average misses were: PBE0-D3(BJ) 3.3, r²SCAN-D4 2.9, CCSD(T) 2.5 (on 131). Between like-charged cases that differ only in the ion or the ligand, the 2741 changes were off by 67% of their measured mean size, and 92% of the 1754 of a power of ten or more had the right sign. Within one oxidation state, the 2708 changes were off by 67% of their measured mean size, and 92% of the 1736 of a power of ten or more had the right sign. The check of ωB97M-V, whose marks were 2 powers of ten, 50% and 85%, was missed. For the 270 with a ligand that we class, like this one, as binding by one donor, the mean error was +0.3, with a standard deviation of 1.9. For the 16 with this ion, the mean error was +0.8, with a standard deviation of 3.0. Too few have this case's charges or this ligand to give an error for those.", "scatter": "Independent searches of one solute's outer waters scatter by about 6 kJ/mol, which here is a standard deviation of about 1.5 in the value.", "log₁₀ K of binding": {"ωB97M-V": 4.1, "PBE0-D3(BJ)": 4.0, "r²SCAN-D4": 3.6}, "agreement": "The 3 methods agree in sign, and span 0.5, or 12% of ωB97M-V's value. They share the structures and the model of the water, whose errors aren't in that spread."}, {"model": "with no outer waters", "equation": "[Cr(C₃H₄N₂)(H₂O)₅]³⁺ + C₃H₄N₂ ⇌ [Cr(C₃H₄N₂)₂(H₂O)₄]³⁺ + H₂O", "known_error": "Against 553 binding constants that were measured, or follow from measured constants, ωB97M-V's values with no outer waters were 9.3 powers of ten off on average (185% of their mean size), with a mean error of +9.3. The other methods' average misses were: PBE0-D3(BJ) 10.0, r²SCAN-D4 10.1, LC-ωPBE-D3(BJ) 10.4, CCSD(T) 9.1 (on 188). Between like-charged cases that differ only in the ion or the ligand, the 2741 changes were off by 121% of their measured mean size, and 93% of the 1754 of a power of ten or more had the right sign. Within one oxidation state, the 2708 changes were off by 120% of their measured mean size, and 93% of the 1736 of a power of ten or more had the right sign. The check of ωB97M-V, whose marks were 2 powers of ten, 50% and 85%, was missed. For the 270 with a ligand that we class, like this one, as binding by one donor, the mean error was +6.9, with a standard deviation of 5.1. For the 16 with this ion, the mean error was +14.1, with a standard deviation of 9.2. Too few have this case's charges or this ligand to give an error for those.", "log₁₀ K of binding": {"ωB97M-V": 3.7, "PBE0-D3(BJ)": 4.5, "r²SCAN-D4": 3.8, "LC-ωPBE-D3(BJ)": 5.1}, "agreement": "The 4 methods agree in sign, and span 1.4, or 38% of ωB97M-V's value. They share the structures and the model of the water, whose errors aren't in that spread.", "in_another_continuum": {"ωB97M-V in C-PCM": 5.7}}], "free_energy's_parts_kJ_per_mol": {"ωB97M-V energy in a vacuum": -172.1, "ωB97M-V SMD solvation": 130.1, "B3LYP-D4 nuclear motion, with spin and symmetry": 21.1, "total with no outer waters": -20.9, "ωB97M-V change to the model with outer waters": -2.7, "total with 12 outer waters": -23.6}, "second_search": {"about": "The species were searched again, with twice the starts and other random numbers, and their outer waters once more. The record's other values are the first search's.", "equation": "[Cr(C₃H₄N₂)(H₂O)₅]³⁺ + C₃H₄N₂ ⇌ [Cr(C₃H₄N₂)₂(H₂O)₄]³⁺ + H₂O", "ωB97M-V's log₁₀ K of binding": {"with 12 outer waters": 1.2, "with no outer waters": 3.4}, "ωB97M-V_free_energy_above_the_first_search's_form_with_no_outer_waters_kJ_per_mol": {"[Cr(C₃H₄N₂)(H₂O)₅]³⁺": -1.4, "C₃H₄N₂": 0.0, "[Cr(C₃H₄N₂)₂(H₂O)₄]³⁺": -0.1}}, "species": [{"species": "[Cr(C₃H₄N₂)(H₂O)₅]³⁺", "spin": "quartet", "spins_tried": ["quartet"], "ωB97M-V_⟨S²⟩": 3.765, "coordination_number": 6, "shape": "octahedral", "opposite_each_other": ["H₂O and H₂O", "H₂O and H₂O", "H₂O and ring N of C₃H₄N₂"], "bonds_to_the_centre": [{"donor": "ring N of C₃H₄N₂", "B3LYP-D4_lengths_Å": [2.009], "ωB97M-V_bond_orders": [0.46]}, {"donor": "H₂O", "B3LYP-D4_lengths_Å": [1.995, 1.996, 1.999, 2.0, 2.018], "ωB97M-V_bond_orders": [0.36, 0.36, 0.36, 0.36, 0.32]}], "ωB97M-V_charges_e": {"Cr": 1.59, "C₃H₄N₂": 0.31, "H₂O, on average": 0.22}, "ωB97M-V_spin_on_the_centre": 2.95, "the_ligands'_movable_protons_are_on": {"ring N": 1}, "most_positive_proton": {"on": "O", "ωB97M-V_charge_e": 0.458, "B3LYP-D4_bond_length_Å": 0.975}, "ωB97M-V_levels_eV": {"highest filled": -10.186, "lowest empty": -0.487}, "ωB97M-V_dipole_D": 13.98, "ωB97M-V_SMD_solvation_energy_kJ_per_mol": -1833.1, "B3LYP-D4_zero_point_energy_kJ_per_mol": 526.6, "symmetry_number": 4, "searched": {"relaxations by the learned potential": 352, "constitutions ranked by DFT": 12, "forms that DFT began to relax": 4}, "its_clusters_with_outer_waters": [{"hydrogen_bonds_given_to_the_outer_waters": 10, "hydrogen_bonds_taken_from_them": 1, "ωB97M-V_charge_on_them_e": 0.91, "B3LYP-D4_bonds_to_the_centre_Å": {"ring N of C₃H₄N₂": [2.038], "H₂O": [1.984, 1.987, 1.993, 2.001, 2.021]}, "ωB97M-V_chemical_potential_less_that_with_no_outer_waters_kJ_per_mol": -97.3}]}, {"species": "C₃H₄N₂", "spin": "singlet", "the_ligands'_movable_protons_are_on": {"ring N": 1}, "most_positive_proton": {"on": "N", "ωB97M-V_charge_e": 0.366, "B3LYP-D4_bond_length_Å": 1.018}, "ωB97M-V_most_negative_donor's_charge_e": -0.34, "ωB97M-V_levels_eV": {"highest filled": -9.419, "lowest empty": 1.356}, "ωB97M-V_dipole_D": 3.29, "ωB97M-V_SMD_solvation_energy_kJ_per_mol": -28.4, "B3LYP-D4_zero_point_energy_kJ_per_mol": 186.8, "symmetry_number": 1, "searched": {"relaxations by the learned potential": 132, "constitutions ranked by DFT": 1, "forms that DFT began to relax": 1}, "its_clusters_with_outer_waters": [{"hydrogen_bonds_given_to_the_outer_waters": 1, "hydrogen_bonds_taken_from_them": 2, "ωB97M-V_charge_on_them_e": -0.06, "ωB97M-V_chemical_potential_less_that_with_no_outer_waters_kJ_per_mol": 16.0}, {"hydrogen_bonds_given_to_the_outer_waters": 1, "hydrogen_bonds_taken_from_them": 2, "ωB97M-V_charge_on_them_e": -0.07, "ωB97M-V_chemical_potential_less_that_with_no_outer_waters_kJ_per_mol": 16.1}, {"hydrogen_bonds_given_to_the_outer_waters": 1, "hydrogen_bonds_taken_from_them": 2, "ωB97M-V_charge_on_them_e": -0.06, "ωB97M-V_chemical_potential_less_that_with_no_outer_waters_kJ_per_mol": 13.5}]}, {"species": "[Cr(C₃H₄N₂)₂(H₂O)₄]³⁺", "spin": "quartet", "spins_tried": ["quartet"], "ωB97M-V_⟨S²⟩": 3.767, "coordination_number": 6, "shape": "octahedral", "opposite_each_other": ["H₂O and H₂O", "H₂O and ring N of C₃H₄N₂", "H₂O and ring N of C₃H₄N₂"], "bonds_to_the_centre": [{"donor": "ring N of C₃H₄N₂", "B3LYP-D4_lengths_Å": [2.009, 2.014], "ωB97M-V_bond_orders": [0.45, 0.45]}, {"donor": "H₂O", "B3LYP-D4_lengths_Å": [1.996, 2.01, 2.023, 2.027], "ωB97M-V_bond_orders": [0.36, 0.35, 0.32, 0.31]}], "ωB97M-V_charges_e": {"Cr": 1.53, "C₃H₄N₂, on average": 0.3, "H₂O, on average": 0.22}, "ωB97M-V_spin_on_the_centre": 2.96, "the_ligands'_movable_protons_are_on": {"ring N": 2}, "most_positive_proton": {"on": "O", "ωB97M-V_charge_e": 0.457, "B3LYP-D4_bond_length_Å": 0.974}, "ωB97M-V_levels_eV": {"highest filled": -10.171, "lowest empty": -0.341}, "ωB97M-V_dipole_D": 15.58, "ωB97M-V_SMD_solvation_energy_kJ_per_mol": -1700.6, "B3LYP-D4_zero_point_energy_kJ_per_mol": 655.2, "symmetry_number": 2, "searched": {"relaxations by the learned potential": 220, "constitutions ranked by DFT": 3, "forms that DFT began to relax": 9}, "B3LYP-D4_harmonic_wavenumbers_cm⁻¹": "35 54 66 71 104 115 124 133 167 179 189 198 201 206 210 213 228 251 257 297 312 393 405 420 430 455 468 490 501 596 597 631 634 683 685 726 729 733 757 786 789 905 907 920 920 946 948 966 967 1059 1065 1076 1078 1136 1141 1207 1209 1288 1290 1387 1388 1443 1444 1531 1531 1556 1558 1587 1592 1595 1597 3270 3270 3280 3281 3288 3290 3567 3571 3703 3707 3709 3714 3778 3782 3784 3788", "B3LYP-D4_atoms_Å": "Cr 0.000 0.000 0.000; C -2.372 0.612 3.347; C -2.468 -0.778 3.352; C -1.704 -1.201 2.258; N -1.178 -0.133 1.628; N -1.597 0.956 2.306; H -2.795 1.372 4.002; H -3.017 -1.400 4.054; H -1.508 -2.207 1.899; C -0.864 -3.923 -1.029; C 0.288 -4.204 -0.296; C 0.749 -2.961 0.152; N -0.074 -1.988 -0.281; N -1.044 -2.593 -0.996; H -1.559 -4.565 -1.566; H 0.733 -5.179 -0.115; H 1.615 -2.712 0.760; O 1.634 -0.178 1.133; O 1.151 0.166 -1.656; O -1.615 0.187 -1.182; O 0.046 2.012 0.242; H 0.890 2.427 0.494; H -1.471 0.555 -2.073; H 1.602 0.082 2.071; H 1.654 0.990 -1.780; H -1.784 -2.036 -1.423; H -0.348 2.565 -0.456; H -1.307 1.886 2.002; H 1.742 -0.568 -1.899; H -2.425 0.596 -0.829; H 2.476 0.148 0.769", "its_clusters_with_outer_waters": [{"hydrogen_bonds_given_to_the_outer_waters": 9, "hydrogen_bonds_taken_from_them": 0, "ωB97M-V_charge_on_them_e": 0.82, "B3LYP-D4_bonds_to_the_centre_Å": {"ring N of C₃H₄N₂": [2.039, 2.046], "H₂O": [1.965, 1.99, 1.996, 2.007]}, "ωB97M-V_chemical_potential_less_that_with_no_outer_waters_kJ_per_mol": -93.8}], "the_first_cluster's_B3LYP-D4_atoms_Å": "Cr 0.000 0.000 0.000; C -2.514 1.391 3.040; C -2.746 0.036 3.263; C -1.959 -0.623 2.308; N -1.297 0.274 1.558; N -1.647 1.489 2.020; H -2.898 2.283 3.530; H -3.392 -0.412 4.012; H -1.841 -1.688 2.130; C -1.198 -3.981 -0.310; C -0.130 -4.223 0.551; C 0.435 -2.962 0.792; N -0.246 -2.020 0.123; N -1.230 -2.656 -0.538; H -1.925 -4.645 -0.771; H 0.194 -5.182 0.947; H 1.286 -2.683 1.409; O 1.509 -0.082 1.296; O 1.301 -0.285 -1.486; O -1.546 0.033 -1.279; O 0.199 1.949 -0.152; H 1.087 2.406 -0.061; H -1.343 0.465 -2.160; H 1.406 0.454 2.144; H 1.454 0.449 -2.144; H -1.866 -2.112 -1.122; H -0.440 2.497 -0.694; H -1.279 2.358 1.609; H 1.252 -1.144 -1.993; H -2.355 0.516 -0.939; H 2.401 0.146 0.927; O -3.601 1.527 -0.526; H -4.414 1.417 -1.084; H -3.899 1.506 0.396; O 2.239 4.060 -2.337; H 2.356 3.852 -1.380; H 1.473 4.652 -2.377; O -5.804 1.233 -2.086; H -5.775 0.433 -2.635; H -5.908 1.960 -2.720; O -1.130 4.260 1.347; H -1.219 4.337 0.381; H -1.790 4.864 1.719; O -1.648 3.295 -1.474; H -2.421 2.812 -1.103; H -1.507 2.863 -2.342; O 2.517 3.128 0.223; H 3.125 2.366 0.346; H 2.290 3.478 1.116; O 1.319 3.917 2.545; H 0.443 4.145 2.150; H 1.557 4.658 3.123; O 3.906 0.722 0.353; H 4.145 0.387 -0.526; H 4.684 0.564 0.911; O 1.643 1.627 -3.308; H 1.879 2.541 -2.986; H 2.257 1.423 -4.030; O 1.240 1.336 3.482; H 1.974 1.209 4.101; H 1.277 2.289 3.222; O -1.045 1.428 -3.482; H -0.062 1.498 -3.579; H -1.396 1.192 -4.354; O 1.202 -2.610 -2.766; H 0.312 -2.823 -3.087; H 1.764 -2.641 -3.557"}], "run_times": ["a search by a learned potential (OrbMol-v2, with a cheap continuum), with single points and forces by B3LYP-D4 in C-PCM water in PySCF, 2 runs (25 atoms): 683 to 724 s each on 8 vCPUs (AMD EPYC).", "relaxation of the likeliest forms by B3LYP-D4 in C-PCM water, in PySCF, 5 runs (25 to 34 atoms): 215 to 1,379 s each on 16 vCPUs (AMD EPYC).", "a search by a learned potential (OrbMol-v2, with a cheap continuum), with single points by B3LYP-D4 in C-PCM water in PySCF, 2 runs (3 to 9 atoms): 18 to 88 s each on 8 vCPUs (AMD EPYC).", "relaxation of the likeliest forms by B3LYP-D4 in C-PCM water, in PySCF, 3 runs (3 to 9 atoms): 17 to 26 s each on 4 vCPUs (AMD EPYC, Intel Xeon).", "vibrations by B3LYP-D4 in C-PCM water, in PySCF, 3 runs (3 to 9 atoms): 5 to 80 s each on 4 vCPUs (AMD EPYC, Intel Xeon).", "def2-TZVPD single points in PySCF, in four functionals in SMD water, and in ωB97M-V also in C-PCM and a vacuum, 10 runs (3 to 25 atoms): 11 to 1,608 s each on 4 vCPUs (AMD EPYC, Intel Xeon).", "vibrations by B3LYP-D4 in C-PCM water, in PySCF, 2 runs (25 atoms): 948 to 1,601 s each on 16 vCPUs (AMD EPYC, Intel Xeon).", "a search of outer waters by a learned potential (OrbMol-v2, with a cheap continuum), 8 runs (45 to 67 atoms): 768 to 2,723 s each on 32 vCPUs (AMD EPYC, Intel Xeon).", "relaxation with outer waters by B3LYP-D4 in C-PCM water, in PySCF, 4 runs (61 to 67 atoms): 1,051 to 1,968 s each on 32 vCPUs (AMD EPYC).", "vibrations with outer waters by B3LYP-D4 in C-PCM water, in PySCF, 26 runs (45 to 67 atoms): 1,292 to 3,776 s each on 32 vCPUs (AMD EPYC, Intel Xeon).", "def2-TZVPD single points in PySCF, in three functionals in SMD water, 4 runs (61 to 67 atoms): 1,419 to 2,786 s each on 32 vCPUs (AMD EPYC, Intel Xeon).", "relaxation with outer waters by B3LYP-D4 in C-PCM water, in PySCF, 4 runs (45 atoms): 387 to 581 s each on 16 vCPUs (AMD EPYC, Intel Xeon).", "def2-TZVPD single points in PySCF, in three functionals in SMD water, 4 runs (45 atoms): 629 to 768 s each on 16 vCPUs (AMD EPYC, Intel Xeon).", "a search by a learned potential (OrbMol-v2, with a cheap continuum), with single points and forces by B3LYP-D4 in C-PCM water in PySCF, 3 runs (25 to 34 atoms): 405 to 1,054 s each on 16 vCPUs (AMD EPYC, Intel Xeon).", "def2-TZVPD single points in PySCF, in four functionals in SMD water, and in ωB97M-V also in C-PCM and a vacuum, 8 runs (31 atoms): 1,340 to 1,811 s each on 8 vCPUs (AMD EPYC, Intel Xeon).", "vibrations by B3LYP-D4 in C-PCM water, in PySCF, 2 runs (31 atoms): 983 to 1,924 s each on 32 vCPUs (AMD EPYC).", "a search by a learned potential (OrbMol-v2, with a cheap continuum), with single points by B3LYP-D4 in C-PCM water in PySCF (9 atoms): 58 s on 16 vCPUs (AMD EPYC)."]}